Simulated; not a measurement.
{"formula": "Ga2S3", "space_group": "P6_1", "property": "point defect", "of": {"defect": "Ga vacancy", "site": ["Ga", "6a", 0.0055, 0.3316, 0]}, "method": {"name": "HSE06 supercell at one k-point, with the atoms held where r²SCAN left them after a search in PBEsol, and corrected for its size", "program": "VASP 6.6.1, with our DFT code for the band gap and the permittivities, and pydefect 0.10.1 for the correction", "known_error": "This sort of defect wasn't checked systematically, but donors' levels deeper than 0.1 eV were 0.3 eV from measured ones on average, and anion vacancies' 0.5 eV."}, "notes": ["Only the nearest neighbours are listed, so longer bonds may be left out.", "The remaining notes are on the crystal's structure and ground state.", "The gap in r²SCAN is typically 20 to 30% too narrow, by our tests."], "caution": "Some of these results are doubtful; see the notes after them.", "structure": {"cell": {"a": 6.477, "c": 18.14}, "sites": [["Ga", "6a", 0.0055, 0.3316, 0], ["Ga", "6a", 0.0183, 0.364, 0.6636], ["S", "6a", 0.0014, 0.3457, 0.872], ["S", "6a", 0.0149, 0.3337, 0.5363], ["S", "6a", 0.0138, 0.6744, 0.7113]], "relaxed_in": "r²SCAN", "starting_structure": "a calculated one from the Materials Cloud three-dimensional crystals database, as copied in the data set Massive Atomic Diversity"}, "values": {"host_band_gap_eV": 2.93, "stable_charges": [3, 2, 1, -1, -2, -3], "transition_levels": [{"charges": "+3/+2", "above_valence_band_eV": 0.01, "below_conduction_band_eV": 2.92}, {"charges": "+2/+1", "above_valence_band_eV": 0.51, "below_conduction_band_eV": 2.41}, {"charges": "+1/-1", "above_valence_band_eV": 0.82, "below_conduction_band_eV": 2.1}, {"charges": "-1/-2", "above_valence_band_eV": 2.0, "below_conduction_band_eV": 0.92}, {"charges": "-2/-3", "above_valence_band_eV": 2.1, "below_conduction_band_eV": 0.83}]}, "ground_state": {"method": "r²SCAN", "program": "our DFT code", "energy_above_hull_meV_per_atom": 0, "magnetic_order": "none"}, "notes_on_the_results": {"notes": ["Charges from +3 to −3 were calculated, in a supercell of 90 atoms whose images lie 11.2 Å apart. There, at one mean-value k-point, away from Γ, VASP relaxed 45 defect structures with PBEsol, and then, with r²SCAN, the best at each charge that the defect held. A relaxation stops, often at its first step in the second functional, once it is predicted to gain under 4 meV more in the first or 8 meV in the second, and that gain is counted. One that runs out of steps may have up to 50 meV left. The size correction (after Kumagai and Oba) uses a static permittivity of 8.5 to 10.9 by axis. Of two sites it is on the one that is lowest at a charge of −3, by 0.04 eV in PBEsol. Its other charges were started only there, and on another site its levels may differ.", "VASP then ran HSE06 on seven of the defect's structures and on the perfect cell, with the atoms held. Those are the states that were stable in r²SCAN or might become so, and the hybrid hasn't tested any other charge. The valence-band top is the perfect cell's highest level, moved by r²SCAN's step from its k-point to the true top, and the gap of 2.9 eV is HSE06's by our DFT code.", "As the Fermi level rises through the gap, the defect's charge goes from +3 to +2, then +1, then −1, then −2, then −3. (+3/+2) lies 0.01 eV above the valence-band top and 2.92 eV below the conduction-band bottom. (+2/+1) lies 0.51 eV above the valence-band top and 2.41 eV below the conduction-band bottom. (+1/−1) lies 0.82 eV above the valence-band top and 2.10 eV below the conduction-band bottom. It takes more than one electron at once (negative U), and there the charge 0 lies 0.28 eV higher. (−1/−2) lies 2.00 eV above the valence-band top and 0.92 eV below the conduction-band bottom. (−2/−3) lies 2.10 eV above the valence-band top and 0.83 eV below the conduction-band bottom.", "Counting from the valence-band top, the study from r²SCAN's energies, in the same gap, has (+2/+1) at 0.59 eV; (+1/−1) at 0.72 eV; (−1/−2) at 1.78 eV; (−2/−3) at 2.06 eV.", "At a charge of −3, its 4 nearest S (at first 2.20 to 2.33 Å away) move about 0.05 Å inwards. At a charge of −2, with one unpaired electron and 72% of the atoms' spin on one S, its 4 nearest S (at first 2.20 to 2.33 Å away) move by up to 0.1 Å outwards and 0.4 Å inwards. At a charge of −1, one S atom nearby moves 1.2 Å towards the site, and then has 1 S at 2.09 Å and 1 Ga at 2.31 Å. At a charge of +1, one S atom nearby moves 3.0 Å, into the empty site, and then has 2 S at 2.00 to 2.19 Å. At a charge of +2, with one unpaired electron and 74% of the atoms' spin on two S, one S atom nearby moves 2.4 Å, into the empty site, and then has 2 S at 1.99 to 2.17 Å.", "At a charge of −1 or above, the vacancy's holes can bond the anions around it in many ways. So further starting structures brought those anions together, or moved one towards the empty site. The most promising new structures, if any, were also relaxed in r²SCAN, and count where it finds them clearly lower. A still lower one isn't ruled out. That near the valence-band top, and at so high a charge, (+3/+2) may not lie in the gap at all, given the error of the correction for the cell's size.", "The charge −2 is stable by only 0.05 eV, which is within this method's error, so it may not be stable at all. HSE06 often makes so wide a gap too narrow, by a few tenths of an eV or, in the widest, by over 2 eV, so levels may lie further from one edge or both than is given, and one just inside the true gap may be missed."]}, "run_times": {"this_property": ["Our DFT code, r²SCAN single point (30 atoms, 32 k-points): 25 s on 4 vCPUs (AMD EPYC).", "Our DFT code, HSE06 single point with band energies (30 atoms, 32 k-points, bands at 2 k-points): 3.2 min on 32 vCPUs (AMD EPYC).", "Our DFT code, r²SCAN single point with band energies (30 atoms, 50 k-points, bands at 4 k-points): 13 s on 16 vCPUs (AMD EPYC).", "Our DFT code, r²SCAN DFPT Γ-point phonons, permittivity and Born charges with their ground state (30 atoms, 50 k-points, further k-points of its own for the field's response): 4.8 min on 16 vCPUs (AMD EPYC).", "pydefect, finite-size charge corrections, 56 runs: 1 to 4 s each on 4 vCPUs, summing to 2.5 min.", "Its runs, timed or not, include those on the perfect crystal, and the semilocal search for the defect's structures."]}}